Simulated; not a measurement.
{"formula": "Ni2IrZn", "space_group": "Pmm2", "property": "Bader charges", "method": {"name": "r²SCAN, with Bader's analysis of the density", "program": "our DFT code", "known_error": "In our tests on over 100 crystals, our DFT code's and VASP's mean charges of an element differed by 0.01 e in the median, and by about 0.3 e at most, in perchlorates, where our DFT code's match a calculation with all the electrons."}, "notes": ["A Bader charge is not an oxidation state: in a salt it's usually smaller, and in an alloy it also counts how the atoms share the space.", "Our own script averages the atoms' charges, and gives any maximum of the density on a bond between two like atoms of a non-metal or metalloid to those atoms.", "Electrons between the atoms, as in an electride, count as an atom's unless the density has a maximum there.", "The values leave out spin–orbit coupling."], "caution": "The crystal's structure or ground state is in some doubt; see the notes after the results.", "values": {"mean_charges_e": {"Ni": 0.06, "Ir": -0.54, "Zn": 0.41}, "mean_basin_volumes_Å3": {"Ni": 10.7, "Ir": 16.3, "Zn": 10.7}}, "structure": {"cell": {"a": 2.618, "b": 4.199, "c": 4.395}, "sites": [["Ni", "1a", 0, 0, 0], ["Ni", "1b", 0, 0.5, 0.358], ["Ir", "1c", 0.5, 0, 0.49], ["Zn", "1d", 0.5, 0.5, 0.865]], "relaxed_in": "r²SCAN", "starting_structure": "a calculated one from the Alexandria database"}, "ground_state": {"method": "r²SCAN", "program": "our DFT code", "energy_above_hull_meV_per_atom": 34, "magnetic_order": "ferromagnetic", "kind_of_order_is_decided_in_this_method": false}, "notes_on_the_results": {"notes": ["The remaining notes are on the crystal's structure and ground state.", "Another structure of this formula, one from Alexandria in space group Cmmm, lies 23 meV per atom below the crystal.", "The magnetic order is undecided, since the lowest states are too close to rank with confidence. DFT often gives a metal weak moments that the real one lacks, so this one's may not be real.", "The moments vanish in a run with spin–orbit coupling, so the magnetic order that is given may exist only without it."]}, "run_times": {"this_property": ["Our DFT code, r²SCAN single point with Bader charges (4 atoms, 4,356 k-points, spin-polarised): 2.2 min on 16 vCPUs (Intel Xeon)."]}}